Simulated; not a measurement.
{"formula": "MgGe2Br6", "space_group": "C2/m", "property": "electric field gradients and quadrupole couplings", "method": {"name": "r²SCAN+rVV10", "program": "dft", "known_error": "In our tests on 74 crystals, 83 quadrupole couplings of various elements lay typically 10% from the measured ones, and within 25% four times in five, though small ones can be far off."}, "notes": ["The gradients are for atoms at rest. Vzz is the tensor's principal value of largest size. A coupling is the size of eQVzz/h, for the isotope's tabulated quadrupole moment Q (Stone, IAEA, INDC(NDS)-0833, 2021). A site's number counts its element's sites in the structure's order.", "The remaining notes are on the crystal's structure and ground state.", "The gap of a halide in r²SCAN+rVV10 is typically 25 to 35% too narrow, by our tests."], "caution": "Some of these results are doubtful; see the notes after them.", "structure": {"cell": {"a": 16.998, "b": 3.933, "c": 7.829, "beta": 101.75}, "sites": [["Mg", "2a", 0, 0, 0], ["Ge", "4i", 0.3347, 0, 0.6704], ["Br", "4i", 0.1594, 0, 0.0684], ["Br", "4i", 0.1603, 0, 0.5779], ["Br", "4i", 0.4991, 0, 0.7623]], "relaxed_in": "r²SCAN+rVV10", "starting_structure": "a calculated one from the Alexandria database"}, "values": {"sites": {"Mg": {"Vzz_1e21_V_per_m2": -0.42, "asymmetry": 0.61, "isotope": "25Mg", "quadrupole_coupling_size_MHz": 2.03, "highest_NQR_line_MHz": 0.574}, "Ge": {"Vzz_1e21_V_per_m2": 0.68, "asymmetry": 0.38, "isotope": "73Ge", "quadrupole_coupling_size_MHz": 3.21, "highest_NQR_line_MHz": 0.529}, "Br1": {"Vzz_1e21_V_per_m2": 4.29, "asymmetry": 0.94, "Vzz_axis": "at 71° to its shortest bond (to Mg)", "isotope": "79Br", "quadrupole_coupling_size_MHz": 32.0, "highest_NQR_line_MHz": 18.2}, "Br2": {"Vzz_1e21_V_per_m2": -4.49, "asymmetry": 0.14, "Vzz_axis": "towards a neighbouring Ge", "isotope": "79Br", "quadrupole_coupling_size_MHz": 33.5, "highest_NQR_line_MHz": 16.8}, "Br3": {"Vzz_1e21_V_per_m2": 8.54, "asymmetry": 0.75, "Vzz_axis": "towards a neighbouring Ge", "isotope": "79Br", "quadrupole_coupling_size_MHz": 63.8, "highest_NQR_line_MHz": 34.7}}}, "ground_state": {"method": "r²SCAN+rVV10", "program": "dft", "energy_above_hull_meV_per_atom": 14, "magnetic_order": "none"}, "notes_on_the_results": {"notes": ["By Löwdin's projections, Br1's p orbital along the axis of Vzz holds 1.76 electrons, and the two across it 1.82 each on average; Br2's p orbital along the axis of Vzz holds 1.78 electrons, and the two across it 1.74 each on average; Br3's p orbital along the axis of Vzz holds 1.73 electrons, and the two across it 1.89 each on average. These counts move charge from anions to cations, so they compare only between sites with like neighbours, and to about 0.03 electron. In our tests an imbalance of under 0.2 electron followed the gradient poorly.", "Where the asymmetry is near 1, Vzz's sign and axis say little."]}, "run_times": {"this_property": ["r²SCAN+rVV10 single point with electric field gradients (9 atoms, 160 k-points): 13 s on 4 vCPUs (AMD EPYC).", "r²SCAN+rVV10 single point (9 atoms, 160 k-points): 17 s on 4 vCPUs (AMD EPYC).", "Together these used 2.0 vCPU-minutes."]}}